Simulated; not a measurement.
{"molecule": "Ge(GeH3)Cl3", "what": "The cross section and rate for the ionisation of trichloro(germyl)germane by electrons, with its polarisability, in the gas", "formula": "H3Cl3Ge2", "ligands": {"GeH3": "germyl"}, "about": "Each species is calculated as one molecule in vacuum, in its lowest form found. Molecules are chosen to fill series, and some have never been made.", "series": ["The ions of M(GeH3)Cl3, in the gas", "The ions of GeCl3X, in the gas"], "method": {"structure": "The lowest form found of the neutral, a singlet, from starts that the learned potential OrbMol-v2 proposed. It was relaxed in ωB97X-D3(BJ), in PySCF.", "cross_section": "The binary-encounter-Bethe (BEB) model of Kim and Rudd (Phys. Rev. A 50, 3954), a formula with no fitted constant, on the binding and kinetic energies of Hartree–Fock orbitals from PySCF 2.15.1. Those are in def2-TZVP. The level with the largest share (94%) of the orbital that ωB97X-D3(BJ)'s ion lacks is moved to ωB97M-V's vertical ionisation energy, as is any that lies above that, and the others keep Hartree–Fock's energies, which are often too deep. The rates depend strongly on those levels, so they're rougher than the peak. It's the total over all the ions that a collision gives, but leaves out excitation followed by autoionisation. Orbitals of like energies are listed together. Atoms beyond Ne have that basis uncontracted, and SBKJC core potentials, after Huo and Kim (Chem. Phys. Lett. 319, 576). Ionisation from those cores is left out.", "on_G₀W₀'s_levels": "The same sum, on ωB97X-D3(BJ)'s orbitals in that basis, with their binding energies from PySCF's G₀W₀ (density-fitted, by analytic continuation), and with no level moved. Each estimates a band of the photoelectron spectrum, without spin–orbit coupling, though beyond about 20 eV a real band often breaks up into satellites. Levels that DFT puts deeper than 40 eV only keep DFT's energies, and are marked so. A level's make-up is Löwdin's, in the free atoms' orbitals.", "dipole_and_polarisability": "ωB97M-V without its VV10 term, in PySCF, with all electrons in x2c-TZVPPall and diffuse functions. The polarisability is the electronic part alone, from the dipole in small static fields."}, "checks_against_measurements": ["On 13 measured peak cross sections of main-group molecules (etchants, CO2 and halides of Si, Ga, Ge and Sn), BEB on Hartree–Fock's levels is off by a mean of 1.54 Å² (20.6%), and it misses the limits that were set beforehand (20% in values, 50% in their differences, and 85% of those with the right sign). Its mean signed error is -9.8%, and its largest is 3.71 Å². Its differences between related molecules are 38% off, and 10 of the 11 that are clearly not zero have the right sign. On those 13, BEB on G₀W₀'s levels is off by 22.7%, and misses the limits too. On 7 more (alcohols, oxides of nitrogen and C2H2), which are too few to judge, the two are off by 12.5% and 20.6%, or 16.1% and 19.5% with a rough value for SiMe4.", "The rates, and the cross sections away from the peak, aren't checked.", "On 240 measured photoelectron bands up to 20 eV, of 50 small closed-shell molecules with no metal (matched in order), G₀W₀ is off by a mean of 0.24 eV (1.6%) and at most 1.0 eV, which passes the limit of 3% that was set beforehand. On 58 measured first bands of closed shells, many with heavy atoms, G₀W₀ is off by a mean of 0.15 eV (1.3%) and at most 0.5 eV, which passes the limit of 3% that was set beforehand. Radicals' aren't checked.", "On 16 measured polarisabilities (of hydrides, halides, three metallocenes and OsO4), ωB97M-V is off by a mean of 0.31 Å³ (3.6%), which passes the limit of 6% that was set beforehand, as do its trends. It had no case like this one, so this counts as unchecked."], "vertical_ionisation_energy_eV": {"ωB97M-V": 10.57, "PBE0-D3(BJ)": 10.35, "r²SCAN-D4": 10.18, "B2GP-PLYP-D3(BJ)": 10.53, "CCSD(T)": 10.68}, "Hartree–Fock_orbitals_[binding_eV,kinetic_eV,electrons]": [[11.3, 19.5, 2, "moved to the ionisation energy"], [12.6, 24.2, 6], [13.3, 22.3, 4], [13.8, 14.7, 4], [14.4, 18.2, 2], [15.1, 20.1, 4], [18.9, 15.4, 2], [21.7, 9.1, 2], [29.6, 14.7, 4], [30.8, 12.4, 2]], "BEB_cross_section_Å²": {"12 eV": 0.216, "15 eV": 1.8, "20 eV": 5.98, "30 eV": 11.5, "50 eV": 15.6, "70 eV": 16.1, "100 eV": 15.3, "200 eV": 11.6, "500 eV": 6.57, "1000 eV": 3.92}, "its_peak": {"eV": 67, "Å²": 16.1}, "BEB_rate_coefficient_for_Maxwellian_electrons_m³_per_s": {"kT = 2 eV": {"value": 2.5e-16, "with_the_methods'_highest_and_lowest_ionisation_energies": [2.5e-16, 2.8e-16]}, "kT = 3 eV": {"value": 2.6e-15, "with_the_methods'_highest_and_lowest_ionisation_energies": [2.6e-15, 2.8e-15]}, "kT = 5 eV": {"value": 2e-14, "with_the_methods'_highest_and_lowest_ionisation_energies": [2e-14, 2.1e-14]}, "kT = 10 eV": {"value": 1.1e-13, "with_the_methods'_highest_and_lowest_ionisation_energies": [1.1e-13, 1.1e-13]}}, "on_G₀W₀'s_levels": {"G₀W₀_levels_[binding_eV,kinetic_eV,electrons,make-up]": [[10.8, 20.3, 2, "54% Cl 3p, 32% Ge 4p"], [11.8, 24.4, 6, "99% Cl 3p"], [12.4, 22.6, 4, "97% Cl 3p"], [13.2, 14.9, 4, "50% H 1s, 37% Ge 4p"], [13.5, 17.6, 2, "61% Cl 3p, 31% Ge 4p"], [14.2, 19.9, 4, "71% Cl 3p, 20% Ge 4p"], [17.6, 15.4, 2, "37% Cl 3p, 31% Ge 4s"], [19.7, 9.2, 2, "55% Ge 4s, 25% H 1s"], [25.0, 14.8, 4, "87% Cl 3s"], [26.1, 12.1, 2, "74% Cl 3s"]], "BEB_cross_section_Å²": {"12 eV": 0.218, "15 eV": 2.63, "20 eV": 7.28, "30 eV": 13.3, "50 eV": 17.6, "70 eV": 18.0, "100 eV": 16.9, "200 eV": 12.7, "500 eV": 7.13, "1000 eV": 4.24}, "its_peak": {"eV": 64, "Å²": 18.0}, "BEB_rate_coefficient_for_Maxwellian_electrons_m³_per_s": {"kT = 2 eV": 3.4e-16, "kT = 3 eV": 3.4e-15, "kT = 5 eV": 2.5e-14, "kT = 10 eV": 1.3e-13}, "agreement": "Its first level, at 10.81 eV, is 2% above ωB97M-V's vertical ionisation energy. Its peak is 12% above that on Hartree–Fock's levels, and its rate at kT = 3 eV is 29% above theirs."}, "in_ωB97M-V": {"dipole_moment_D": 3.01, "mean_polarisability_Å³": 15.9}, "atoms_in_ωB97X-D3(BJ)_Å": "Ge 0.000 0.000 0.000; Ge 0.600 -0.906 -2.139; H -0.692 -1.123 -2.924; H 1.507 0.114 -2.824; H 1.330 -2.224 -1.886; Cl -1.022 1.865 -0.181; Cl -1.288 -1.308 1.088; Cl 1.711 0.341 1.229", "run_times": ["ωB97X-D3(BJ) relaxations of a neutral species, with its vibrations, and its single points in four functionals and with spin–orbit coupling, and its ions at that structure, its Hartree–Fock orbitals and its dipole in small fields, in PySCF (8 atoms): 535 s on 8 vCPUs (AMD EPYC).", "ωB97X-D3(BJ) single points of a neutral and its cation, with the neutral's Hartree–Fock orbitals and G0W0 levels, in PySCF (8 atoms): 173 s on 4 vCPUs (Intel Xeon)."]}